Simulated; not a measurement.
{"step": "cyclo[CCH2CH2CCHCH2CHCH]* + O* → cyclo[CCCH2CH2CCHCH2CH]* + OH*", "face": "Ir(100)", "about": "Part of a network of reactions for the thermal atomic layer deposition of Ir on itself. The slab was cut from the crystal at rev-vdW-DF2's lattice (a = 3.859 Å), and is 7.7 Å thick, with its lowest 60% of atoms held. In rev-vdW-DF2 its surface energy is 22% above that of the lowest face that was tried, (111). In rev-vdW-DF2's tests of this slab with Cl, CO and an adatom, a finer k-mesh than the energies' moved an energy of adsorption by up to 0.009 eV (0.5%), a wider cell (where the site was the same) by 0.02 eV (0.9%), and more held layers by 0.06 eV (3.3%), where the percentages are of those energies' mean size. This face is as it was cut. A real clean Ir(100) takes on a denser, nearly hexagonal top layer, which many adsorbates undo, and which wasn't calculated.", "method": "Plane-wave PAW DFT in our DFT code. rev-vdW-DF2 made the structures and vibrations, from starts that learned potentials proposed, and r²SCAN+rVV10, optB88-vdW and RPBE are single points on those structures. optB88-vdW is close kin to rev-vdW-DF2, so their agreement shows little, and RPBE has no dispersion, so it binds large fragments too weakly. A star marks what is adsorbed. Each fragment is alone in its cell on a clean face, where a film that grows is crowded and rough. Energies are electronic, with no zero-point energy unless they say so. The slab is Ir80, with its lowest 48 atoms held, in a cell of 1.19 nm² by 25 Å, with a dipole correction. Its k-mesh is 2×2 shifted for structures and 3×3 shifted for energies, which are extrapolated from a Gaussian smearing of 0.2 eV. Each energy had a search for lower electronic states. rev-vdW-DF2's also tested for a magnet, and the other methods have spin only where it found one. Wavenumbers are with the slab held still, so by the reduced mass the stretch of a bond to one of its atoms is too low, by up to about half where that atom is much the lighter. Reactants and products are each at their lowest found, and apart, from runs that aren't among those timed here. Atoms count as bonded within 1.22 times the sum of their covalent radii plus 0.1 Å, and hollows of different stacking aren't told apart.", "search": "The learned potential PET-MAD began 18 scans and 40 guesses with the bonds half made, and refined the lowest, which it also tried at 24 other places. Another learned potential climbed from 32 copies of the lowest tops. DFT tried 3 of the lowest paths, and a lower one may exist. Moves between sites and conformers are taken to be faster than the step. One calculator jumped between all these structures, which is the likely cause of any warning on its trajectory's energy.", "known_errors": ["Against 15 barriers of small molecules on Ru, Rh, Ir and NiAl, derived from measurements (three are those of functionals that match molecular beams, one of them RPBE), the mean absolute error was 0.41 eV (46% of the mean size) in rev-vdW-DF2, 0.50 (55%) in r²SCAN+rVV10, 0.35 (39%) in optB88-vdW and 0.16 (18%) in RPBE. On average rev-vdW-DF2 put the 7 from the gas 0.56 eV (77%) too low, the 5 splittings on the surface 0.29 eV (31%) too low and the 3 recombinations 0.28 eV (22%) too high. In rev-vdW-DF2, 29 differences between them of over 0.2 eV (0.87 on average) were 58% off, and 86% had the right sign. So rev-vdW-DF2 missed our pass mark (0.2 eV and 25%, with differences under 50% off and 85% right in sign). RPBE met it. Trends between faces are barely tested. No measured case had a halogen, a precursor or a large ligand, or was on Mo or a silicide.", "A random 162 steps were searched again on PET-MAD alone, about three times as hard and from another seed. In rev-vdW-DF2 its top was over 0.1 eV lower (about 14% of a typical barrier) in 24, and that much higher in 11. Only 10 of the lower ones were converged saddles that lead to the products, and those were at most 0.5 eV lower.", "As a test of the program alone, VASP made r²SCAN+rVV10 single points on the same structures for 1099 steps of smaller fragments without spin. Its barriers differed from our DFT code's by a mean 0.004 eV (0.6% of their mean size), and by at most 0.03."], "outcome": "The top is a saddle that was converged on DFT's forces, with a negative curvature along its mode. DFT relaxations from its two sides gave the structures before and after it. Those could stop at 0.05 eV/Å, so either may be a shelf and no true minimum.", "top_above_the_reactants_eV": {"rev-vdW-DF2": 0.92, "r²SCAN+rVV10": 1.07, "optB88-vdW": 0.8, "RPBE": 0.78, "range": "0.29 eV, 32% of their mean size (0.27 eV without RPBE)"}, "reaction_energy_eV": {"rev-vdW-DF2": -0.5, "r²SCAN+rVV10": -0.47, "optB88-vdW": -0.53, "RPBE": -0.54, "range": "0.07 eV, 14% of their mean size (0.06 eV without RPBE)", "signs": "agree"}, "rates": {"about": "By transition-state theory, at kT/h over the highest in free energy of the top and the two sides, with no tunnelling, diffusion or count of equivalent paths. Where two fragments meet, a constant is per site, and is to be multiplied by both coverages. The adsorbate's atoms vibrate harmonically on a rigid slab, with imaginary modes and those under 50 cm⁻¹ raised to that, which understates the entropy of what is loosely bound.", "°C": [200, 300, 400], "forward": {"rev-vdW-DF2_zero_point_change_to_the_top_eV": -0.08, "rev-vdW-DF2_prefactor_over_the_top_at_300_°C_per_s": "1.6e+13", "log10_rate_constant_per_s": {"rev-vdW-DF2": [4.1, 5.8, 6.9], "r²SCAN+rVV10": [2.6, 4.5, 5.8], "optB88-vdW": [5.5, 6.9, 7.9], "RPBE": [5.7, 7.0, 8.0], "range": [3.1, 2.5, 2.2], "range_without_RPBE": [2.9, 2.4, 2.1]}}, "backward": {"rev-vdW-DF2_zero_point_change_to_the_top_eV": -0.13, "rev-vdW-DF2_prefactor_over_the_top_at_300_°C_per_s": "1.5e+13", "log10_rate_constant_per_s": {"rev-vdW-DF2": [-0.7, 1.8, 3.5], "r²SCAN+rVV10": [-1.9, 0.8, 2.7], "optB88-vdW": [0.4, 2.6, 4.2], "RPBE": [0.4, 2.7, 4.3], "range": [2.3, 1.9, 1.6], "range_without_RPBE": [2.3, 1.8, 1.5]}}}, "in_rev-vdW-DF2": {"apart": {"cyclo[CCH2CH2CCHCH2CHCH]*": "C to 2 Ir (×3); C to 1 Ir (×2); H to 1 Ir", "O*": "O to 2 Ir", "cyclo[CCCH2CH2CCHCH2CH]*": "C to 2 Ir (×3); C to 1 Ir (×2)", "OH*": "O to 2 Ir"}, "along_the_path": {"before": {"eV_against_the_top_on_the_structures_mesh": -0.28, "parting_C2–H3_Å": 1.1, "forming_H3–O18_Å": 1.89, "bonded": "C to 1 Ir (×5); O to 2 Ir"}, "top": {"eV_against_the_top_on_the_structures_mesh": 0.0, "parting_C2–H3_Å": 1.33, "forming_H3–O18_Å": 1.24, "bonded": "C to 1 Ir (×5); O to 2 Ir"}, "after": {"eV_against_the_top_on_the_structures_mesh": -0.25, "parting_C2–H3_Å": 1.91, "forming_H3–O18_Å": 1.0, "bonded": "C to 1 Ir (×5); O to 2 Ir"}}, "at_the_top": {"bonds_to_the_slab_Å": {"C1–Ir(s)": [1.95], "C2–Ir(s)": [2.24], "C4–Ir(s)": [2.2], "C9–Ir(s)": [2.12], "C11–Ir(s)": [1.92], "O18–Ir(s)": [2.01, 2.02]}, "own_bonds_Å": {"C1–C2": 1.38, "C2–H3": 1.33, "C2–C4": 1.42, "C4–C6": 1.52, "C6–C9": 1.53, "C9–C11": 1.47, "C11–C12": 1.51, "C1–C15": 1.5, "C12–C15": 1.57, "H3–O18": 1.24}, "bader_charge_e": -0.76, "bader_charges_e": {"C1": -0.15, "C2": -0.27, "C4": -0.05, "C6": 0.06, "C9": -0.11, "C11": -0.14, "C12": 0.04, "C15": 0.06, "O18": -0.86}, "work_function_eV": {"clean": 5.81, "with_it": 4.55}, "d_band_centre_of_the_bonded_atoms_when_clean_eV": -2.02, "largest_move_of_a_slab_atom_Å": 0.19, "wavenumbers_cm-1": "1160i 109 129 146 177 241 259 297 314 349 382 422 434 441 502 555 576 630 636 720 775 814 833 861 887 913 939 972 999 1049 1091 1117 1135 1142 1161 1184 1206 1230 1273 1286 1318 1335 1400 1412 1426 1498 2846 2873 2933 2941 2966 2984 2999 3019", "structure_Å": "C1 0.00 0.00 1.96; C2 -1.31 0.43 2.03; H3 -1.22 1.75 1.95; C4 -2.57 -0.17 2.34; H5 -3.34 0.50 2.74; C6 -2.64 -1.59 2.87; H7 -3.69 -1.91 2.89; H8 -2.30 -1.59 3.93; C9 -1.85 -2.62 2.06; H10 -2.08 -3.65 2.41; C11 -0.38 -2.49 1.96; C12 0.47 -2.10 3.14; H13 1.38 -2.71 3.16; H14 -0.09 -2.28 4.08; C15 0.86 -0.59 3.03; H16 1.92 -0.49 2.76; H17 0.68 -0.08 3.99; O18 -1.11 2.90 1.49; Ir(s) 0.34 0.15 0.05; Ir(s) -2.53 0.15 0.17; Ir(s) -2.47 -2.59 0.03; Ir(s) 0.26 -2.60 0.15; Ir(s) -2.54 2.93 0.07; Ir(s) 0.35 2.93 0.09"}}, "run_times": ["a search for a fragment's poses with the learned potential PET-MAD (97 atoms): 799 s on 16 vCPUs (AMD EPYC).", "a search for a step's saddles with the learned potential PET-MAD (98 atoms): 1,486 s on 16 vCPUs (AMD EPYC).", "rev-vdW-DF2 search for a saddle and its ends in our DFT code, with the learned potential PET-MAD choosing the steps, 2 runs (98 atoms): 454 to 640 s each on 16 vCPUs (AMD EPYC).", "rev-vdW-DF2 relaxation of a slab in our DFT code (80 atoms): 58 s on 16 vCPUs (Intel Xeon).", "rev-vdW-DF2 single point on a slab in our DFT code, with a search for lower electronic states, 3 runs (80 to 98 atoms): 29 to 641 s each on 16 vCPUs (AMD EPYC).", "r²SCAN+rVV10 single point on a slab in our DFT code, with a search for lower electronic states, 2 runs (80 to 98 atoms): 193 to 524 s each on 16 vCPUs (AMD EPYC, Intel Xeon).", "optB88-vdW single point on a slab in our DFT code, with a search for lower electronic states, 2 runs (80 to 98 atoms): 49 to 160 s each on 16 vCPUs (AMD EPYC).", "RPBE single point on a slab in our DFT code, with a search for lower electronic states, 2 runs (80 to 98 atoms): 56 to 66 s each on 16 vCPUs (AMD EPYC, Intel Xeon).", "searches for saddles and their ends with a learned potential, and not DFT (98 atoms): 14 s on one shared H100.", "rev-vdW-DF2 force constants of an adsorbate by finite differences in our DFT code, 3 runs (98 atoms): 1,297 to 1,445 s each on 16 vCPUs (AMD EPYC, Intel Xeon)."]}